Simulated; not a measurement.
{"formula": "Pd4Pt3Ag2", "space_group": "C2/m", "property": "relaxed structure and formation energy", "method": {"name": "r²SCAN", "program": "dft", "known_error": "On alloys and other crystals with few anions or none in our tests, it missed measured formation enthalpies by 0.05 eV per atom and volumes by 1.5% on average. Its competing phases and elements may have used any of our builds. Put on one zero, their energies agreed within 0.13 meV per atom in nine of ten, but about one magnetic run in fifty ended in another state."}, "notes": ["A learned potential took the relaxation's first steps, and DFT finished it. No distortion of lower symmetry was looked for, except any that an order of spins or orbitals brings, so the crystal may be unstable against one.", "The values with spin–orbit coupling rest on a further run, with no atom moved and the spins started along c. All the others leave it out.", "The hull is built from a list of measured and predicted phases of these elements, in the same method. Most of those were relaxed by a learned potential and then loosely by DFT, which in a few left the potential's cell as it was.", "In our tests the cohesive energies of 22 transition metals missed by 0.4 eV per atom on average, and a compound carries its elements' errors in proportion.", "The states at the Fermi level are averaged over about 0.1 eV.", "A label such as Pd1 counts that element's sites, in the structure's order.", "The formation energy is relative to fcc Pd (ferromagnetic in r²SCAN, unlike the real metal; the moments lower that metal by about 10 meV per Pd atom), fcc Pt and fcc Ag.", "Our list of phases has no other structure of this formula, so none was compared."], "caution": "Some of these results are doubtful; see the notes after them.", "values": {"formation_energy_eV_per_atom": 0.007, "energy_above_hull_meV_per_atom": 68, "cohesive_energy_eV_per_atom": 4.35, "band_gap_eV": 0.0, "states_at_fermi_level_per_eV_per_atom": 1.31, "unenhanced_sommerfeld_coefficient_mJ_per_K2_per_mol_of_atoms": 3.1, "density_g_per_cm3": 14.6, "volume_Å3_per_atom": 15.5, "magnetic_order": "ferromagnetic", "kind_of_order_is_decided_in_this_method": false, "net_moment_μB_per_formula_unit": 0.92, "formation_energy_with_spin_orbit_eV_per_atom": 0.007, "band_gap_with_spin_orbit_eV": 0.0, "dimensions_of_bonding": 3, "is_polar": false, "nearest_neighbours_Å": {"Ag–Ag": 2.75, "Pd–Pd": 2.75, "Pt–Pt": 2.75}, "neighbours": {"Pd1": "6 Pd (2 at 2.75, 2 at 2.78 and 2 at 2.82 Å), 4 Pt (2 at 2.78 and 2 at 2.81 Å) and 2 Ag at 2.83 Å [anticuboctahedron]", "Pd2": "5 Pd (2 at 2.75, 2 at 2.78 and 1 at 2.93 Å), 6 Pt (4 at 2.79 and 2 at 2.80 Å) and 1 Ag at 2.79 Å [anticuboctahedron]", "Pt1": "2 Pt at 2.75 Å, 6 Pd (4 at 2.79 and 2 at 2.81 Å) and 4 Ag at 2.80 Å [cuboctahedron]", "Pt2": "2 Pt at 2.75 Å, 7 Pd at 2.78 to 2.81 Å and 3 Ag (1 at 2.86 and 2 at 2.87 Å) [anticuboctahedron]", "Ag": "4 Ag (2 at 2.75 and 2 at 2.77 Å), 3 Pd (1 at 2.79 and 2 at 2.83 Å) and 5 Pt (2 at 2.80, 1 at 2.86 and 2 at 2.87 Å) [cuboctahedron]"}, "lowest_mixture_of_other_formulas": [{"formula": "Pd2PtAg", "space_group": "Cmmm", "share_of_atoms": 0.756, "formation_energy_eV_per_atom": -0.066, "structure_is_from": "OQMD"}, {"formula": "Pd3Pt5", "space_group": "R-3m", "share_of_atoms": 0.178, "formation_energy_eV_per_atom": -0.036, "structure_is_from": "Alexandria"}, {"formula": "PtAg", "space_group": "R-3m", "share_of_atoms": 0.067, "formation_energy_eV_per_atom": -0.082, "structure_is_from": "the Materials Project"}], "energy_above_that_mixture_meV_per_atom": 68}, "structure": {"cell": {"a": 14.527, "b": 2.754, "c": 7.727, "beta": 115.52}, "sites": [["Pd", "4i", 0.1854, 0, 0.3317], ["Pd", "4i", 0.4817, 0, 0.6723], ["Pt", "2a", 0, 0, 0], ["Pt", "4i", 0.1463, 0, 0.6573], ["Ag", "4i", 0.3328, 0, 0.0013]], "relaxed_in": "r²SCAN", "before_relaxation": {"source": "a calculated one from the Alexandria database", "space_group": "C2/m", "cell": {"a": 14.687, "b": 2.776, "c": 7.779, "beta": 115.24}, "sites": [["Pd", "4i", 0.1849, 0, 0.3317], ["Pd", "4i", 0.4824, 0, 0.672], ["Pt", "2a", 0, 0, 0], ["Pt", "4i", 0.1468, 0, 0.6567], ["Ag", "4i", 0.333, 0, 0.0017]]}}, "notes_on_the_results": {"notes": ["The magnetic order is undecided, since the lowest states are too close to rank with confidence. DFT often gives a metal weak moments that the real one lacks, so this one's may not be real.", "Its states at the Fermi level have no value with spin–orbit coupling, since the ground state and the further runs with it and without it don't all have the same net moment, which may or may not be the coupling's doing.", "The moments vanish in a run with spin–orbit coupling, so the magnetic order that is given may exist only without it."]}, "run_times": {"relaxation_and_ground_state": ["The learned potential PET-MAD, first guess at the structure, which DFT may not use (9 atoms): 19 s on 4 vCPUs (AMD EPYC).", "r²SCAN single point, 2 runs (9 atoms): 27 s (300 k-points, light settings) and 29 s (64 k-points, spin-polarised) on 4 vCPUs (Intel Xeon).", "r²SCAN single point, 12 runs (9 atoms): from 9 s to 33 s (both of those: 300 k-points, spin-polarised, light settings) on 16 vCPUs, summing to 3.5 min.", "r²SCAN relaxation (9 atoms, 320 k-points, 5 steps): 8 s on 16 vCPUs (AMD EPYC).", "r²SCAN single point with band energies (9 atoms, 648 k-points, bands at 414 k-points, spin-polarised): 31 s on 16 vCPUs (AMD EPYC).", "r²SCAN single point with density of states (9 atoms, 144 k-points, 1,152-point k-mesh for the density of states, spin-polarised): 19 s on 16 vCPUs (AMD EPYC).", "r²SCAN+SOC single point with density of states, 2 runs (9 atoms, 144 k-points, 1,152-point k-mesh for the density of states): 51 s each on 16 vCPUs (AMD EPYC).", "r²SCAN+SOC single point with density of states (9 atoms, 144 k-points, 1,152-point k-mesh for the density of states): 7.1 min on 32 vCPUs (Intel Xeon).", "Together these used 5.5 vCPU-hours."]}}